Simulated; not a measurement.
{"formula": "Ti5InAl4", "space_group": "P4/mmm", "property": "optical response and colour of a metal", "method": {"name": "r²SCAN", "program": "dft", "known_error": "In our tests on 21 metals, its reflectance near 633 nm missed the measured one by 4 percentage points in the median, but by 19 to 28 in copper, TiN and AuAl₂, and in an earlier test by 38 in VN."}, "notes": ["The spectrum is that of independent particles, without local fields or spin–orbit coupling. The free electrons' damping isn't calculated, but taken as 0.1 eV. The transitions between bands are smeared by 0.1 eV, and their lifetimes, which would smooth peaks and dips, are left out.", "A reflectance is a flat surface's at normal incidence, and the colour is that of its mirror reflection in daylight. They and ε are means over polarisations. The film is free-standing and has that mean ε, and the sunlight is AM1.5G. The sphere is far smaller than the wavelength, and a value for a range is a mean over photon energy.", "The lowest plasmon is taken as the first energy at which ε₁ rises through zero with an ε₂ under 2, or under 5 if that zero is sharp. The strongest peak of energy loss can lie far higher. Over 8 eV ε₁ often grazes zero, so the plasmon can be many eV wide, and another zero could have counted. Its energy hasn't been tested against measurement."], "values": {"unscreened_plasma_energy_of_free_electrons_eV": 4.22, "least_unscreened_plasma_energy_over_polarisations_eV": 2.41, "polarisation_of_plasmon_and_onset": "across c", "lowest_plasmon_eV": 16.22, "interband_onset_eV": null, "reflectance_percent": {"450 nm": 49, "550 nm": 50, "633 nm": 50, "650 nm": 50}, "permittivity_at_633_nm": {"ε1": 1.8, "ε2": 18}, "interband_ε2": {"0.5 eV": 62, "0.75 eV": 33, "1 eV": 22, "1.25 eV": 21, "1.5 eV": 19, "2 eV": 17, "3 eV": 12, "5 eV": 11}, "colour_CIELAB": {"L*": 76, "a*": -1, "b*": 2, "C*": 2}, "sunlight_absorbed_by_an_opaque_piece_percent": 44, "daylight_through_a_10_nm_film_percent": 26, "width_of_hyperbolic_range_eV": 0.0, "absorption_of_a_small_sphere_in_water_um2_per_um3": {"400 to 700 nm": 17, "700 to 1350 nm": 6.9}, "mean_interband_ε2_from_800_to_2500_nm": 28}, "structure": {"cell": {"a": 2.854, "c": 20.425}, "sites": [["Ti", "1a", 0, 0, 0], ["Ti", "2g", 0, 0, 0.1966], ["Ti", "2g", 0, 0, 0.389], ["In", "1d", 0.5, 0.5, 0.5], ["Al", "2h", 0.5, 0.5, 0.0981], ["Al", "2h", 0.5, 0.5, 0.2936]], "relaxed_in": "r²SCAN", "starting_structure": "a calculated one from the Alexandria database"}, "ground_state": {"method": "r²SCAN", "program": "dft", "energy_above_hull_meV_per_atom": 6, "magnetic_order": "none"}, "notes_on_the_results": {"notes": ["The free electrons' plasma energy is 4.22 eV (4.9 across c and 2.4 along c). The plasmon is given for light polarised across c, where the crystal conducts best. That polarisation's ε₁ first rises through zero at 1.57 eV, but with an ε₂ of 18 that is too damped to count as a plasmon. The lowest zero that is sharp, or has little loss, is the plasmon at 16.22 eV.", "Up to 8 eV, the mean ε₂ of the transitions between bands has a local peak of 12 at 6.3 eV. For light polarised across c, the ε₂ of the transitions between bands is already over 1 at 0.3 eV, the lowest energy that is looked at, so no onset is given. A clear window, in which it stays under 1 just above the plasmon, is looked for only where the plasmon lies under 5 eV.", "The absorption of a small sphere of it in water has no strong, clear peak between 0.5 and 5 eV, but rises to 38 μm² per μm³ by 5 eV. The sphere's plasmon needs ε₁ near −3.5 and a small ε₂.", "From 3.05 eV to 4.00 eV, ε₁ is negative for one polarisation and positive for another, and that is the widest of several such stretches. But to count as hyperbolic it has to be larger in size than ε₂ in both, and no such range is 0.05 eV wide. Within that stretch it comes nearest at 3.60 eV, where ε is 1.3 + 12i across c and −0.57 + 9.2i along c."]}, "run_times": {"this_property": ["r²SCAN single point with independent-particle optics (10 atoms, 484 k-points, 242-point k-mesh for the optics, 120 bands, k·p interpolation between the k-points): 98 s on 4 vCPUs (AMD EPYC)."]}}